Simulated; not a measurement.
{"subject": "GaAlAs₂ with Be on 12.5% of the Al sites (1.4×10²¹ cm⁻³)", "series": ["Dopants on 12.5% of the Al sites of GaAlAs₂ (1.4×10²¹ cm⁻³)", "Be on Al in GaAlAs₂"], "host": {"name": "GaAlAs₂", "space_group": "P-4m2", "conventional_vectors_ang": {"a": [0.0, -4.014, 0.0], "b": [4.014, 0.0, 0.0], "c": [0.0, 0.0, 5.669]}, "about": "Its lattice was relaxed beforehand in our DFT code, with r²SCAN. It's an ordered model of an alloy whose real crystals are usually disordered.", "conduction_edge_at": "R", "valence_edge_at": "Γ"}, "cell": {"about": "One neutral dopant in a periodic cell with the undoped lattice, so the dopants form an ordered array, all of them substitutional, with no pairs, clusters or compensating defects. It doesn't show whether so much can be dissolved, or how much of it would be active in a real sample. In particular, one neutral dopant can't form a negative DX centre by taking another's electron.", "formula": "Ga8Al7As16Be", "nearest_dopants_apart_ang": 9.8, "vectors_ang": [[0.0, 8.028, 5.669], [8.028, 0.0, -5.669], [-8.028, 0.0, -5.669]]}, "structure": {"method": "r²SCAN in VASP 6.6.1 (our patched build), on a k-mesh of 3×3×3, through Γ, with our own optimiser. PBEsol first relaxed 6 starts with no symmetry in a cell of 64 atoms: the dopant on its site, with its neighbours moved out or in, with a bond broken in either of two ways, and shaken. r²SCAN then relaxed the lowest few there, each with the symmetry that it nearly had, and the best once more with no symmetry and a bond stretched. The lowest, and up to three others that might be lower at this concentration, were then relaxed in this cell. A form with less symmetry is taken only if it's lower by about 0.03 eV. In r²SCAN, a dopant whose valence differs from the replaced atom's began with a moment, and unless one is given lost it, or was lower without it. A hybrid's own relaxation, which wasn't run, might trap a carrier that this leaves free.", "site": "Al site, beside 4 As", "point_group": "-42m", "keeps_the_site's_symmetry": true, "dopant's_move_ang": 0.0, "bonds_ang": ["As 2.304", "As 2.304", "As 2.304", "As 2.304"], "the_replaced_atom's_bonds_ang": ["As 2.454", "As 2.454", "As 2.454", "As 2.454"], "atoms_near_the_dopant_ang": ["Be 0.000 0.000 0.000", "As -1.886 0.000 -1.323", "As 0.000 -1.886 1.324", "As 1.886 0.000 -1.323", "As 0.000 1.886 1.324", "Ga -1.999 -1.967 -2.800", "Ga 1.999 -1.967 -2.800", "Ga -1.967 -1.999 2.800", "Ga 1.967 -1.999 2.800", "Ga 1.967 1.999 2.800", "Ga -1.999 1.967 -2.800", "Ga 1.999 1.967 -2.800", "Ga -1.967 1.999 2.800", "Al 3.973 0.000 -0.019", "Al -3.973 0.000 -0.019", "Al 0.000 3.973 0.019", "Al 0.000 -3.973 0.019"]}, "lattice_strain": {"method": "r²SCAN in VASP 6.6.1 (our patched build): the doped cell's stress, less the undoped cell's and corrected for the plane waves' cutoff and the forces left on its atoms, over the host's stiffness. This is the strain that would free the cell, to first order, averaged over the dopant's orientations. It includes the free carriers' own effect. The bands below are at the undoped lattice, and the gap's further change is the undoped host's under this strain, in r²SCAN.", "known_error": "Against measured lattices, for 17 dopants in Si, Ge, diamond, GaAs, GaSb and two oxides, the median error in the strain over the dopants' density was 0.25 Å³, or 9%, with every sign right, which passed our check. In those oxides, Nb's in SrTiO₃ was 1% too large, and Sn's in In₂O₃ 37% too small. It has no layered host.", "mean_linear_strain_percent": -0.544, "by_axis_percent": {"across c": -0.539, "along c": -0.552}, "linear_strain_over_the_dopants'_density_ang3": -3.97, "gap's_further_change_eV": 0.053}, "bands": {"method": "Each method is a self-consistent run in VASP 6.6.1 (our patched build) on the structure above, with a Gaussian smearing of 0.08 eV and no spin–orbit coupling. Our own script unfolds its orbitals by projecting them on the host's Bloch states. A doped cell's band edge is where most of the weight of the host's edge state has gone, so the dopant's own states may lie in the gap beyond it. Where the dopant splits degenerate states, an edge or valley is the mean of those that fold onto one k-point of the cell. Changes are from the same cell with no dopant, and an edge's own shift is against the mean potential at the cores of the host's atoms beyond the dopant's neighbours. A share on an atom is that of the weight within all the atoms' spheres. Carriers count as free where over half of their orbital (or 35%, if that gives a whole number of them) lies on the host's few states nearest the edge, or nearly all on its nearest dozen, and the edge itself holds some. Two filled orbitals that share one such state evenly count as one. The plane waves reach 430 eV, with the PAW files Al_GW, As_GW, Be_GW and Ga_d_GW. The undoped host's Fermi surface for that many carriers comes from fine k-meshes of its primitive cell, in the same method, at 0 K, and gives the rigid bands' values. The unfolded band's shift and slope at 4 pairs of k-points then give the values with the dopant, and those with the same carriers in a uniform background in its place. Those points lie away from the array's Bragg planes, on HSE06's surface for the nearest of 0.5, 1, 2 or 3 carriers in the cell. An ordered array also slows an orbital just by mixing in the host's states that it folds nearby, as a random alloy wouldn't. So the slope is divided by that which the same mixture of up to 14 of the nearest would have in the rigid bands. The Fermi level and the edges keep the array's repulsion between those states, except among nearly level ones, whose mean is taken. The optical mass is ne²/ε₀ωp², with ωp unscreened, so a measured plasma edge lies lower by about √ε∞. It has no enhancement by phonons. None of these functionals has the carriers' dynamical screening, which narrows a real doped crystal's gap, and only the hybrid has part of their exchange. The absorption edge is the lowest vertical transition that the carriers don't block, whether or not it's allowed, with no excitons or band tails. The band that holds no carriers is taken to shift as its edge does. The array folds host states near the valence edge onto each other, and the dopant's self-consistent potential mixes them. The scattering potential is the root-mean-square matrix element between those that first become nearly level, about 0.23 eV from the edge and 0.78 Å⁻¹ apart, times the cell's volume. Where a second band is nearly level at the same wavevector, the mean includes the element with it too, which may be zero by symmetry. In the Born approximation the rate of scattering between them goes as its square. It isn't a mobility, and says nothing of scattering between other states. It's left out where the dopant mixes them strongly with further levels.", "known_error": "The masses missed our check against measured plasma energies: for 10 pairs of host and dopant, HSE06's median error was 32%, and the meta-GGAs' 19 to 34%. In HSE06, Mo in In₂O₃ got no mass, and counts as a miss. P in Ge was within 1%, Sn in In₂O₃ about 10% too light, C in GaAs 45% too heavy, and Nb in SrTiO₃ 65% too light. Two labs' masses for Al in ZnO themselves differ by a factor of 1.8. The rise of the absorption edge, or of the Fermi level over the valence edge, missed our check: for 10 donors in oxides and GaN, HSE06's was always above the measured one, by a median of 0.24 eV, or 82%, and the meta-GGAs' by 0.23 to 0.29 eV. It had the right order in 39 of the 41 pairs of one lab's samples that differ by over 0.05 eV. The gap's narrowing by carriers missed our check: for Si in β-Ga₂O₃ and Zn in GaAs, HSE06 gave only about 12% of that inferred from measurements, and the meta-GGAs about 5%. In our tests on F in ZnO and Al in Si, a cutoff of 620 eV with finer grids moved the meta-GGAs' change of gap, Fermi level and mass by at most 1%. For Al in 54 atoms of Si, a finer k-mesh moved HSE06's by 3%, 1% and under 1%. The array's shape matters. For 147 dopants in two shapes of cell, scaled to one concentration, r²SCAN's change of gap differed by a median of 0.012 eV (28% of it), and for one in ten by over 0.04 eV, or more than its own size. Between two shapes of cell, for 120 donors and acceptors in r²SCAN, the dopant's effect on the Fermi level differed by a median of 0.006 eV (2% of its depth), and for one in ten by over 0.04 eV (9%). Its effect on the mass differed by under 4% of the mass for nine in ten.", "HSE06, a screened hybrid": {"k_mesh": "2×2×2, shifted off Γ", "spin": "It was run without spin.", "outcome": "Each dopant gives 1 free hole to the host's valence band, or 1.4×10²¹ cm⁻³.", "undoped_gap_eV": 1.824, "gap_change_eV": -0.096, "conduction_edge": {"shift_eV": 0.061, "weight_kept_percent": 100, "on_the_dopant_percent": 0.7}, "valence_edge": {"shift_eV": 0.157, "weight_kept_percent": 99, "on_the_dopant_percent": 1.3}, "next_valleys": [{"band": "conduction", "at": "Γ", "from_the_edge_when_undoped_eV": 0.049, "change_eV": 0.014}, {"band": "conduction", "at": "0.94 of the way from Γ to M", "from_the_edge_when_undoped_eV": 0.254, "change_eV": 0.028}], "free_holes": {"with_the_dopant": {"fermi_level_below_the_valence_edge_eV": 0.298, "fermi_level_below_the_conduction_edge_eV": 2.026, "optical_mass_in_electron_masses": 0.482, "unscreened_plasma_energy_eV": 1.98}, "undoped_in_a_uniform_background": {"gap_change_eV": -0.009, "fermi_level_below_the_valence_edge_eV": 0.297, "absorption_edge's_rise_eV": 0.36, "optical_mass_in_electron_masses": 0.491, "unscreened_plasma_energy_eV": 1.96}, "undoped_with_rigid_bands": {"fermi_level_below_the_valence_edge_eV": 0.292, "absorption_edge's_rise_eV": 0.373, "optical_mass_in_electron_masses": 0.491, "optical_mass_by_axis": {"across c": 0.491, "along c": 0.49}, "unscreened_plasma_energy_eV": 1.96, "states_at_the_fermi_level_per_eV_cm3": 7.4e+21}}, "band_at_the_fermi_surface": {"slope_over_the_undoped_band's": 1.02, "at_each_pair_of_k_points": [1.03, 1.02, 1.01, 1.01], "with_only_the_seven_nearest_put_down_to_the_array": 1.02, "with_the_array's_own_slowing": 1.0, "weight_kept_percent": 96, "on_the_dopant_percent": 1.9, "mostly_in_its_shell": "p", "on_the_replaced_atom_when_undoped_percent": 1.1}, "scattering_potential_for_holes_eV_ang3": 31.0, "notes": ["It's given no absorption edge with the dopant, since the conduction band wasn't followed at that transition's k-point."]}, "r²SCAN, a meta-GGA": {"k_mesh": "6×6×6, shifted off Γ", "spin": "It was run without spin.", "outcome": "Each dopant gives 1 free hole to the host's valence band, or 1.4×10²¹ cm⁻³.", "undoped_gap_eV": 1.448, "gap_change_eV": -0.059, "conduction_edge": {"shift_eV": 0.07, "weight_kept_percent": 100, "on_the_dopant_percent": 0.7}, "valence_edge": {"shift_eV": 0.128, "weight_kept_percent": 99, "on_the_dopant_percent": 1.3}, "next_valleys": [{"band": "conduction", "at": "Γ", "from_the_edge_when_undoped_eV": 0.074, "change_eV": 0.014}, {"band": "conduction", "at": "0.94 of the way from Γ to M", "from_the_edge_when_undoped_eV": 0.303, "change_eV": 0.026}], "free_holes": {"with_the_dopant": {"fermi_level_below_the_valence_edge_eV": 0.286, "fermi_level_below_the_conduction_edge_eV": 1.675, "optical_mass_in_electron_masses": 0.502, "unscreened_plasma_energy_eV": 1.94}, "undoped_in_a_uniform_background": {"gap_change_eV": 0.026, "fermi_level_below_the_valence_edge_eV": 0.285, "absorption_edge's_rise_eV": 0.4, "optical_mass_in_electron_masses": 0.511, "unscreened_plasma_energy_eV": 1.92}, "undoped_with_rigid_bands": {"fermi_level_below_the_valence_edge_eV": 0.287, "absorption_edge's_rise_eV": 0.383, "optical_mass_in_electron_masses": 0.506, "optical_mass_by_axis": {"across c": 0.506, "along c": 0.507}, "unscreened_plasma_energy_eV": 1.93, "states_at_the_fermi_level_per_eV_cm3": 7.6e+21}, "rigid_bands'_change_with_spin_orbit_coupling": {"fermi_level's_depth_eV": 0.094, "optical_mass_percent": 19}}, "band_at_the_fermi_surface": {"slope_over_the_undoped_band's": 1.01, "at_each_pair_of_k_points": [1.02, 1.01, 1.01, 1.01], "with_only_the_seven_nearest_put_down_to_the_array": 1.01, "with_the_array's_own_slowing": 0.99, "weight_kept_percent": 96, "on_the_dopant_percent": 1.9, "mostly_in_its_shell": "p", "on_the_replaced_atom_when_undoped_percent": 1.1}, "scattering_potential_for_holes_eV_ang3": 30.0, "notes": ["It's given no absorption edge with the dopant, since the conduction band wasn't followed at that transition's k-point."]}, "TASK, a meta-GGA made for band gaps": {"k_mesh": "6×6×6, shifted off Γ", "spin": "It was run without spin.", "outcome": "Each dopant gives 1 free hole to the host's valence band, or 1.4×10²¹ cm⁻³.", "undoped_gap_eV": 1.993, "gap_change_eV": -0.065, "conduction_edge": {"shift_eV": 0.085, "weight_kept_percent": 100, "on_the_dopant_percent": 0.6}, "valence_edge": {"shift_eV": 0.15, "weight_kept_percent": 99, "on_the_dopant_percent": 1.2}, "next_valleys": [{"band": "conduction", "at": "Γ", "from_the_edge_when_undoped_eV": 0.159, "change_eV": 0.012}, {"band": "conduction", "at": "0.94 of the way from Γ to M", "from_the_edge_when_undoped_eV": 0.352, "change_eV": 0.025}], "free_holes": {"with_the_dopant": {"fermi_level_below_the_valence_edge_eV": 0.294, "fermi_level_below_the_conduction_edge_eV": 2.222, "optical_mass_in_electron_masses": 0.494, "unscreened_plasma_energy_eV": 1.95}, "undoped_in_a_uniform_background": {"gap_change_eV": 0.029, "fermi_level_below_the_valence_edge_eV": 0.294, "optical_mass_in_electron_masses": 0.503, "unscreened_plasma_energy_eV": 1.94}, "undoped_with_rigid_bands": {"fermi_level_below_the_valence_edge_eV": 0.296, "optical_mass_in_electron_masses": 0.499, "optical_mass_by_axis": {"across c": 0.499, "along c": 0.499}, "unscreened_plasma_energy_eV": 1.94, "states_at_the_fermi_level_per_eV_cm3": 7.4e+21}}, "band_at_the_fermi_surface": {"slope_over_the_undoped_band's": 1.01, "at_each_pair_of_k_points": [1.02, 1.01, 1.01, 1.01], "with_only_the_seven_nearest_put_down_to_the_array": 1.01, "with_the_array's_own_slowing": 0.99, "weight_kept_percent": 95, "on_the_dopant_percent": 1.7, "mostly_in_its_shell": "p", "on_the_replaced_atom_when_undoped_percent": 1.0}, "scattering_potential_for_holes_eV_ang3": 36.0}, "LAK, a meta-GGA made for gaps and bonding": {"k_mesh": "6×6×6, shifted off Γ", "spin": "It was run without spin.", "outcome": "Each dopant gives 1 free hole to the host's valence band, or 1.4×10²¹ cm⁻³.", "undoped_gap_eV": 1.808, "gap_change_eV": -0.071, "conduction_edge": {"shift_eV": 0.07, "weight_kept_percent": 100, "on_the_dopant_percent": 0.6}, "valence_edge": {"shift_eV": 0.141, "weight_kept_percent": 99, "on_the_dopant_percent": 1.4}, "next_valleys": [{"band": "conduction", "at": "Γ", "from_the_edge_when_undoped_eV": 0.142, "change_eV": 0.009}, {"band": "conduction", "at": "0.94 of the way from Γ to M", "from_the_edge_when_undoped_eV": 0.247, "change_eV": 0.03}], "free_holes": {"with_the_dopant": {"fermi_level_below_the_valence_edge_eV": 0.285, "fermi_level_below_the_conduction_edge_eV": 2.022, "optical_mass_in_electron_masses": 0.516, "unscreened_plasma_energy_eV": 1.91}, "undoped_in_a_uniform_background": {"gap_change_eV": 0.018, "fermi_level_below_the_valence_edge_eV": 0.284, "absorption_edge's_rise_eV": 0.333, "optical_mass_in_electron_masses": 0.526, "unscreened_plasma_energy_eV": 1.89}, "undoped_with_rigid_bands": {"fermi_level_below_the_valence_edge_eV": 0.285, "absorption_edge's_rise_eV": 0.323, "optical_mass_in_electron_masses": 0.522, "optical_mass_by_axis": {"across c": 0.521, "along c": 0.524}, "unscreened_plasma_energy_eV": 1.9, "states_at_the_fermi_level_per_eV_cm3": 7.7e+21}}, "band_at_the_fermi_surface": {"slope_over_the_undoped_band's": 1.01, "at_each_pair_of_k_points": [1.02, 1.01, 1.01, 1.01], "with_only_the_seven_nearest_put_down_to_the_array": 1.01, "with_the_array's_own_slowing": 1.0, "weight_kept_percent": 95, "on_the_dopant_percent": 2.0, "mostly_in_its_shell": "p", "on_the_replaced_atom_when_undoped_percent": 1.1}, "scattering_potential_for_holes_eV_ang3": 33.0, "notes": ["It's given no absorption edge with the dopant, since the conduction band wasn't followed at that transition's k-point."]}, "agreement": "The methods agree on the number of free carriers. At the undoped lattice the gap narrows in HSE06, r²SCAN, TASK and LAK. Against the rigid bands', the optical mass changes by no more than 8% in HSE06, r²SCAN, TASK and LAK."}, "run_times": ["PBEsol relaxation of a doped cell in VASP, 6 runs (64 atoms): 176 to 467 s each on 8 vCPUs (AMD EPYC).", "r²SCAN relaxation of a doped cell in VASP, 2 runs (64 atoms): 1,457 to 2,703 s each on 32 vCPUs (Intel Xeon).", "r²SCAN relaxation of a doped cell in VASP (32 atoms): 646 s on 16 vCPUs (Intel Xeon).", "r²SCAN bands of the doped cell in VASP (32 atoms): 490 s on 32 vCPUs (Intel Xeon).", "r²SCAN stress of the doped cell in VASP (32 atoms): 978 s on 16 vCPUs (Intel Xeon).", "r²SCAN stress of the undoped cell in VASP (32 atoms): 920 s on 16 vCPUs (AMD EPYC).", "r²SCAN bands of the undoped cell in VASP (32 atoms): 423 s on 32 vCPUs (AMD EPYC).", "r²SCAN bands of the undoped cell with carriers in a uniform background in VASP (32 atoms): 539 s on 32 vCPUs (Intel Xeon).", "TASK bands of the doped cell in VASP (32 atoms): 449 s on 32 vCPUs (AMD EPYC).", "TASK bands of the undoped cell in VASP (32 atoms): 413 s on 32 vCPUs (Intel Xeon).", "TASK bands of the undoped cell with carriers in a uniform background in VASP (32 atoms): 484 s on 32 vCPUs (AMD EPYC).", "LAK bands of the doped cell in VASP (32 atoms): 485 s on 32 vCPUs (Intel Xeon).", "LAK bands of the undoped cell in VASP (32 atoms): 290 s on 32 vCPUs (AMD EPYC).", "LAK bands of the undoped cell with carriers in a uniform background in VASP (32 atoms): 633 s on 32 vCPUs (Intel Xeon).", "HSE06 bands of the doped cell in VASP (32 atoms): 844 s on 32 vCPUs (AMD EPYC).", "HSE06 bands of the undoped cell in VASP (32 atoms): 1,103 s on 32 vCPUs (AMD EPYC).", "HSE06 bands of the undoped cell with carriers in a uniform background in VASP (32 atoms): 1,282 s on 32 vCPUs (AMD EPYC)."]}